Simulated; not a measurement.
{"fragment": "Al(Me-amd)Cl", "formula": "AlC4H9N2Cl", "abbreviations": {"Me-amd": "N,N'-dimethylacetamidinate, C4H9N2"}, "face": "RuAl(110)", "about": "Part of a network of reactions for the thermal atomic layer deposition of RuAl on itself. The slab was cut from the crystal at rev-vdW-DF2's lattice (a = 2.993 Å), and is 6.3 Å thick, with its lowest 50% of atoms held and Al and Ru outermost. In rev-vdW-DF2 its surface energy is 42% above that of the lowest face that was tried, (100), at chemical potentials midway between those of the film's equilibria with its two neighbouring solids. In rev-vdW-DF2's tests of this slab with Cl, CO and an adatom, a finer k-mesh than the energies' moved an energy of adsorption by up to 0.007 eV (0.4%), a wider cell (where the site was the same) by 0.01 eV (0.6%), and more held layers by 0.05 eV (2.7%), where the percentages are of those energies' mean size. The clean slab has no moment in rev-vdW-DF2, but r²SCAN+rVV10 has a magnetic state that is 1 meV an atom lower, which isn't used.", "method": "Plane-wave PAW DFT. rev-vdW-DF2 made the structures and vibrations, from starts that learned potentials proposed, and r²SCAN+rVV10, optB88-vdW and RPBE are single points on those structures. optB88-vdW is close kin to rev-vdW-DF2, so their agreement shows little, and RPBE has no dispersion, so it binds large fragments too weakly. A star marks what is adsorbed. Each fragment is alone in its cell on a clean face, where a film that grows is crowded and rough. Energies are electronic, with no zero-point energy unless they say so. The slab is Al32Ru32, with its lowest 32 atoms held, in a cell of 1.01 nm² by 25 Å, with a dipole correction. Its k-mesh is 2×2 shifted for structures and 3×3 for energies, which are extrapolated from a Gaussian smearing of 0.2 eV. Each energy had a search for lower electronic states. rev-vdW-DF2's also tested for a magnet, and the other methods have spin only where it found one. Free molecules and solids were relaxed in rev-vdW-DF2 too, in cells and meshes of their own, and each method has one cutoff for them and the slab. Atoms count as bonded within 1.22 times the sum of their covalent radii plus 0.1 Å, and hollows of different stacking aren't told apart. Wavenumbers are with the slab held still, so by the reduced mass the stretch of a bond to one of its atoms is too low, by up to about half where that atom is much the lighter.", "search": "The learned potential PET-MAD relaxed 112 starts, which were made by docking it at random sites. It then tried 96 changes to the lowest. Another learned potential relaxed 144 more starts. DFT relaxed 5 of the proposed structures.", "known_errors": ["Against 9 binding energies of H, O and small molecules on Ru, Rh and Ir, derived from measurements, the mean absolute error was 0.33 eV (29% of the mean size) in rev-vdW-DF2, 0.49 (43%) in r²SCAN+rVV10, 0.33 (29%) in optB88-vdW and 0.29 (25%) in RPBE. In rev-vdW-DF2, all of them were too strong. RPBE's error is mostly that of NH₃ and two alkanes, which it binds too weakly or not at all. In rev-vdW-DF2, 7 differences between them of over 0.2 eV (0.61 on average) were 25% off, and 100% had the right sign. So rev-vdW-DF2 missed our pass mark (0.2 eV and 25%, with differences under 50% off and 85% right in sign). Trends between faces are barely tested. No measured case had a halogen, a precursor or a large ligand, or was on Mo or a compound.", "In all 26 whole reactions that were checked against tabulated enthalpies (of metal halides, carbonyls and RuO₄), all four methods put the way from the gaseous precursor to the film too far uphill, by a mean 1.6 to 1.9 eV a molecule (47% to 57% of the mean size). Their spread doesn't show this error, and how it's shared among the steps is unknown.", "A random 75 early fragments were searched again, about three times as hard and from another seed. In rev-vdW-DF2 that found a state over 0.1 eV lower (3% of a mean formation energy) in 6 of them, by at most 0.8 eV. The larger ones among them had had about 50 to 65 starts on PET-MAD, where later ones have 112."], "first_starts_that_became_something_else_on_PET-MAD": {"Al(Me-amd)* + Cl*": 7, "AlCl* + Me-amd*": 3, "Al(CH3NC(CH2)NCH3)Cl* + H*": 1}, "formation_energy_eV": {"reaction": "Al(solid) + 4 CH4(g) + 2 NH3(g) + HCl(g) → Al(Me-amd)Cl* + 7 H2(g)", "rev-vdW-DF2": 0.15, "r²SCAN+rVV10": 0.46, "optB88-vdW": -0.16, "RPBE": 2.55, "range": "2.71 eV, 327% of their mean size (0.62 eV without RPBE)", "signs": "differ"}, "in_rev-vdW-DF2": {"bonded": "Al to 2 Al and 2 Ru; N to 1 Ru", "bonds_to_the_slab_Å": {"Al1–Ru(s)": [2.48, 2.77], "Al1–Al(s)": [3.03, 3.03], "N6–Ru(s)": [2.29]}, "own_bonds_Å": {"Al1–N6": 2.01, "C2–N6": 1.47, "Al1–C7": 2.42, "N6–C7": 1.38, "C7–C8": 1.49, "Al1–N12": 1.98, "C7–N12": 1.31, "N12–C13": 1.45, "Al1–Cl17": 2.16}, "bader_charge_e": 0.54, "bader_charges_e": {"Al1": 2.15, "C2": 0.33, "N6": -1.26, "C7": 0.96, "C8": 0.0, "N12": -1.37, "C13": 0.35, "Cl17": -0.83}, "work_function_eV": {"clean": 4.91, "with_it": 4.29}, "d_band_centre_of_the_bonded_atoms_when_clean_eV": -0.83, "largest_move_of_a_slab_atom_Å": 0.19, "wavenumbers_cm-1": "30 40 46 66 72 74 82 97 123 167 174 237 256 276 285 325 327 418 474 527 564 601 787 927 995 1034 1083 1093 1111 1137 1181 1304 1340 1386 1400 1410 1419 1424 1427 1437 1442 1552 2858 2905 2935 2945 2959 2989 2993 3003 3047", "poses_and_their_eV_above_it_on_the_structures_mesh": [["Al to 2 Al and 2 Ru; N to 1 Ru", 0.0], ["Al to 2 Al and 1 Ru; N to 1 Ru; C to 1 Ru; N to 1 Al and 1 Ru", 0.01], ["Al to 1 Al and 2 Ru; N to 1 Ru; C to 1 Ru; N to 1 Al", 0.08]], "structure_Å": "Al1 0.00 0.00 2.14; C2 1.21 2.83 3.07; H3 2.00 3.51 2.70; H4 1.29 2.75 4.17; H5 0.24 3.28 2.83; N6 1.29 1.51 2.44; C7 2.17 0.61 3.01; C8 3.48 1.00 3.62; H9 4.28 0.34 3.25; H10 3.74 2.04 3.37; H11 3.44 0.89 4.72; N12 1.70 -0.62 2.95; C13 2.40 -1.80 3.40; H14 2.07 -2.66 2.79; H15 2.15 -2.01 4.45; H16 3.49 -1.71 3.30; Cl17 -1.46 0.18 3.73; Al(s) -1.51 1.50 -0.02; Al(s) 1.89 -0.91 -0.04; Ru(s) 1.10 1.58 0.16; Ru(s) -0.71 -0.98 -0.02"}, "run_times": ["a search for a fragment's poses with the learned potential PET-MAD (81 atoms): 516 s on 16 vCPUs (AMD EPYC).", "relaxations with a learned potential, and not DFT (81 atoms): 28 s on one shared H100.", "rev-vdW-DF2 relaxation of a slab, 6 runs (64 to 81 atoms): 22 to 597 s each on 16 vCPUs (AMD EPYC, Intel Xeon).", "rev-vdW-DF2 single point on a slab, with a search for lower electronic states, 4 runs (64 to 81 atoms): 15 to 615 s each on 16 vCPUs (AMD EPYC, Intel Xeon).", "r²SCAN+rVV10 single point on a slab, with a search for lower electronic states, 2 runs (64 to 81 atoms): 202 to 224 s each on 16 vCPUs (Intel Xeon).", "optB88-vdW single point on a slab, with a search for lower electronic states, 2 runs (64 to 81 atoms): 29 to 66 s each on 16 vCPUs (AMD EPYC, Intel Xeon).", "RPBE single point on a slab, with a search for lower electronic states, 2 runs (64 to 81 atoms): 24 to 46 s each on 16 vCPUs (AMD EPYC, Intel Xeon).", "rev-vdW-DF2 force constants of an adsorbate by finite differences in the DFT code, 3 runs (81 atoms): 684 to 2,691 s each on 16 vCPUs (Intel Xeon)."]}